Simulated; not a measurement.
{"subject": "A step of wet etching: the Si–Si bond of Si(OH)₃–SiH₃, attacked in water by H₂O₂ with NH₃, as an oxidant, with 3 further water molecules", "context": "The cluster is a free molecule that stands for one site of silicon, with no lattice to hold it. The etchant is met in the SC-1 clean. Clusters and etchants are crossed systematically, so this needn't be a workable etch, and one step's rate isn't a film's etch rate.", "cluster_smiles": "O[Si:1](O)(O)[SiH3:2]", "etchant_smiles": "[OH:3][OH:4].N", "numbered_atoms": "1 is the centre, 2 leaves it, and 3 or an atom like it attacks, and parts from 4. Protons on N, O, S and halogens are free to move, so the names are of the starting forms.", "total_charge": 0, "method": {"search": "A learned potential (OrbMol-v2), with a correction for the solvent that we fitted to DFT, searched at random for the complexes, intermediates and saddles, with protons passing directly or by way of the other molecules. It kept only paths on which the named etchant breaks the named bond, though a water may bind the centre too, and which leave the cluster's other bonds whole. So an attack by another of the molecules, on another bond or on a capping group may be faster. Most of that search ran on a quicker network that we taught to copy the potential, which then refined the lowest. All structures are closed shells, so no path by way of radicals, or of the solid's own electrons and holes, was searched.", "structures_and_vibrations": "B3LYP-D4 in PySCF, in a C-PCM continuum of water with SMD's radii (but at least 2 Å for metals), then converged the lowest candidates, followed each saddle downhill to both its ends by relaxations in short steps, and gave the vibrations, by differences of its forces. Its basis is def2-SVP on H to F, and def2-TZVP on heavier atoms without the main groups' f functions, with diffuse functions on N, chalcogens and halogens. Every structure, vibration and energy here is from DFT or beyond. ", "energies": "Final energies are single points by PySCF, in the def2-TZVPD basis with density fitting, in SMD's continuum of water at 25 °C, with SMD18's radii for Br and I and at least 2 Å for each metal. Elements past Kr have def2's scalar-relativistic core potentials, and there is no other relativity, no spin–orbit coupling and no counterpoise correction. The second continuum is C-PCM, with 1.2 times the van der Waals radii (1.32 Å for H, and at least 2.4 Å for metals) and no surface tensions. The values in a vacuum are on the same structures. There most ions with two or more negative charges don't bind their last electrons, which only the basis holds in. CCSD(T) is a composite estimate of its basis limit in a vacuum, with ωB97M-V's solvation energy added: Hartree–Fock in quadruple zeta, MP2's correlation extrapolated from triple and quadruple zeta (both by PySCF), and Psi4's DLPNO-CCSD(T) less its local MP2 in triple zeta, with its normal cut-offs, but for a tight one on pairs and looser ones on triples. The bases are jun-cc-pV(n+d)Z for H, B to F and Al to Cl, cc-pwCVnZ for the d block, and aug-cc-pwCVnZ less its highest diffuse shell for the heavier p block, with core potentials from Cu on. The d block's outer cores and the heavier p block's d shells are correlated, and other cores are frozen. On 14 small reactions of ours, the local approximation was 0.014 eV (0.6% of their mean size) from canonical CCSD(T) on average, and at most 0.04 eV (3%), and bound every complex a little too weakly.", "charges_and_bond_orders": "Charges, Wiberg's bond orders (both in intrinsic atomic orbitals) and frontier levels are ωB97M-V's in SMD. Atoms are numbered by their lines in that point's own structure, and angles are in degrees.", "free_energies": "A free energy adds to each method's energy the zero-point and thermal terms of a rigid rotor and harmonic oscillator, with Grimme's free-rotor entropy for soft modes, at 1 mol/L. Each state is the lowest arrangement that was found for it, with no symmetry number or entropy of conformers, so values are for one bond. Changes of conformer and of hydrogen bonds, the moves of protons away from an intermediate's centre or within the reactants' and products' complexes, and a metal's uptake of water are all taken to be fast.", "barriers_and_rates": "The barrier is the largest rise in free energy along the path, from the separate reactants, their complex, or any intermediate that is reached before that rise's top. B3LYP-D4, with estimated thermal terms, judges which minima off the path are so reached. But where such a minimum seemed deep enough to raise the barrier, and its way in lay within about 30 kJ/mol of that top, ωB97M-V at 25 °C settles it for all methods. Every method's barrier is along the path that is lowest by ωB97M-V, which needn't be its own lowest. Rates are Eyring's, with no tunnelling or recrossing. The continuum is that of pure water at 25 °C at every temperature, which is a rough stand-in for a hot or concentrated bath, and its own entropy is counted in the energy. Bringing molecules together costs a gas's entropy here, so a barrier from the separate reactants probably grows too fast with temperature, by roughly 15 kJ/mol in 100 K, and these rates give no reliable activation energy."}, "known_errors": "These calculations missed their check against measurements, in every method. On 31 measured rates of molecules in water, ωB97M-V's barriers are 13 kJ/mol (17%) off on average, which is over a hundredfold in rate. It orders 49 of 53 clearly different pairs of molecules' rates rightly, but its differences are about as far off as the measured ones are large. Against 19 etch rates of Si, Ge and their compounds, each taken as one site's barrier, it's 27 kJ/mol (30%) off, and orders only 16 of 21 clear pairs rightly, so it doesn't predict selectivities. Its 22 activation energies are 30 kJ/mol (51%) too low on average. No molecule tested an oxidation, fluoride's attack on Si, or any bond of Si or Ge but Si–O, and nothing tested HfO₂, ZrO₂, a low-k film or any III–V compound but AlN. For Si–Si and Si–H bonds, ωB97M-V's barriers are 4 kJ/mol (5%) off on average against five etch rates of silicon, in baths with no oxidant. In our oxidations by peroxides, ωB97M-V is on average 14 kJ/mol (about 12% of the barrier) above CCSD(T) at 100 highest saddles whose O–O is over 1.7 Å, by up to 49, but on average level with it at 292 shorter ones. So a barrier with a long O–O is probably too high, and its choice between two mechanisms with unlike O–O lengths is unreliable. The products' complex is the lowest oxidised form that was found, which may lie further steps beyond the last saddle. In our own tests, three new searches in place of the one, with an earlier and less thorough way of following them up, moved 102 barriers by 4 kJ/mol (6%) on average, 13 of them by over 10, and by at most 26. Converging and vibrating the structures again in a triple-zeta basis on every atom moved 21 smaller cases' barriers by 1.2 kJ/mol (1.4%) on average, and by at most 4. The forces leave out the grid's response. Adding it, on a finer grid, moved 34 structures' free energies by 0.3 kJ/mol on average (0.4% of a typical barrier), and by at most 3.", "separate_reactants": {"about": "The zero of every level is the cluster alone at 1 mol/L, and the etchant together with its waters at 1 mol/L, each in the continuum. That leaves out the coming together of NH₃ and H₂O₂ from a dilute bath, whose free energy is +3 kJ/mol by ωB97M-V at 1 mol/L, from three waters round each.", "cluster": {"centre": "Si2", "centre's_charge": 1.56, "centre's_neighbours": [{"atoms": "Si2–Si5", "group": "SiH₃, which leaves", "length_ang": 2.341, "bond_order": 0.9, "charge": 0.3}, {"atoms": "Si2–O1", "group": "OH", "length_ang": 1.649, "bond_order": 0.74, "charge": -0.91, "hydrogen_bonds_accepted": 0, "angle_from_the_leaving_atom": 114}, {"atoms": "Si2–O3", "group": "OH", "length_ang": 1.648, "bond_order": 0.76, "charge": -0.91, "hydrogen_bonds_accepted": 0, "angle_from_the_leaving_atom": 105}, {"atoms": "Si2–O4", "group": "OH", "length_ang": 1.649, "bond_order": 0.74, "charge": -0.91, "hydrogen_bonds_accepted": 0, "angle_from_the_leaving_atom": 114}], "highest_filled_eV": -10.131, "lowest_empty_eV": 0.69}, "etchant_with_its_waters": {"molecules": "H₂O₂ + NH₃ + 3 H₂O", "highest_filled_eV": -10.094}}, "mechanism": "oxidation in several steps", "lowest_path_found": [{"point": "the reactants' complex", "molecules": "Si₂H₅O₃⁻ + H₂O₂ + NH₄⁺ + 3 H₂O", "free_energy_at_25_C_kJ_per_mol": {"ωB97M-V": 24.7, "PBE0-D3(BJ)": 18.2, "r²SCAN-D4": 13.3, "LC-ωPBE-D3(BJ)": 27.5, "ωB97M-V in C-PCM": 26.3}, "energy_without_thermal_terms_by_ωB97M-V_kJ_per_mol": -51.8, "centre": "Si2", "centre's_charge": 1.5, "centre's_neighbours": [{"atoms": "Si2–Si5", "group": "SiH₃, which leaves", "length_ang": 2.348, "bond_order": 0.88, "charge": 0.27}, {"atoms": "Si2–O1", "group": "OH", "length_ang": 1.686, "bond_order": 0.66, "charge": -0.91, "hydrogen_bonds_accepted": 1, "angle_from_the_leaving_atom": 108}, {"atoms": "Si2–O3", "group": "OH", "length_ang": 1.654, "bond_order": 0.75, "charge": -0.94, "hydrogen_bonds_accepted": 0, "angle_from_the_leaving_atom": 106}, {"atoms": "Si2–O4", "group": "O", "length_ang": 1.602, "bond_order": 0.93, "charge": -1.06, "hydrogen_bonds_accepted": 2, "angle_from_the_leaving_atom": 113}]}, {"point": "saddle 1", "what": "Between the two ends of its descents, Si2–O6 forms.", "unstable_mode_per_cm": "106i", "that_mode_mostly_changes": ["Si2–O6"], "free_energy_at_25_C_kJ_per_mol": {"ωB97M-V": 47.0, "PBE0-D3(BJ)": 49.5, "r²SCAN-D4": 41.0, "LC-ωPBE-D3(BJ)": 50.1, "ωB97M-V in C-PCM": 55.0}, "energy_without_thermal_terms_by_ωB97M-V_kJ_per_mol": -25.3, "centre": "Si2", "centre's_charge": 1.51, "centre's_neighbours": [{"atoms": "Si2–Si5", "group": "SiH₃, which leaves", "length_ang": 2.333, "bond_order": 0.89, "charge": 0.3}, {"atoms": "Si2–O1", "group": "OH", "length_ang": 1.669, "bond_order": 0.71, "charge": -0.89, "hydrogen_bonds_accepted": 1, "angle_from_the_leaving_atom": 116}, {"atoms": "Si2–O3", "group": "OH", "length_ang": 1.687, "bond_order": 0.67, "charge": -0.94, "hydrogen_bonds_accepted": 0, "angle_from_the_leaving_atom": 107}, {"atoms": "Si2–O4", "group": "OH", "length_ang": 1.673, "bond_order": 0.7, "charge": -0.87, "hydrogen_bonds_accepted": 1, "angle_from_the_leaving_atom": 116}, {"atoms": "Si2–O6", "group": "O(O)", "length_ang": 2.325, "bond_order": 0.21, "charge": -0.54, "hydrogen_bonds_accepted": 2, "angle_from_the_leaving_atom": 78}]}, {"point": "intermediate 1", "what": "an adduct", "molecules": "Si₂H₇O₅⁻ + NH₄⁺ + 3 H₂O", "free_energy_at_25_C_kJ_per_mol": {"ωB97M-V": 31.3, "PBE0-D3(BJ)": 33.9, "r²SCAN-D4": 23.5, "LC-ωPBE-D3(BJ)": 38.5, "ωB97M-V in C-PCM": 35.7}, "energy_without_thermal_terms_by_ωB97M-V_kJ_per_mol": -48.5, "centre": "Si2", "centre's_charge": 1.52, "centre's_neighbours": [{"atoms": "Si2–Si5", "group": "SiH₃, which leaves", "length_ang": 2.374, "bond_order": 0.83, "charge": 0.26}, {"atoms": "Si2–O1", "group": "OH", "length_ang": 1.741, "bond_order": 0.6, "charge": -0.96, "hydrogen_bonds_accepted": 0, "angle_from_the_leaving_atom": 89}, {"atoms": "Si2–O3", "group": "OH", "length_ang": 1.687, "bond_order": 0.71, "charge": -0.93, "hydrogen_bonds_accepted": 0, "angle_from_the_leaving_atom": 130}, {"atoms": "Si2–O4", "group": "OH", "length_ang": 1.717, "bond_order": 0.62, "charge": -0.86, "hydrogen_bonds_accepted": 2, "angle_from_the_leaving_atom": 117}, {"atoms": "Si2–O6", "group": "O(O)", "length_ang": 1.847, "bond_order": 0.48, "charge": -0.55, "hydrogen_bonds_accepted": 1, "angle_from_the_leaving_atom": 82}]}, {"point": "saddle 2", "what": "Between the two ends of its descents, Si5–O7 forms, Si2–Si5 breaks, O6–O7 breaks and H12 moves from O1 to O6.", "unstable_mode_per_cm": "436i", "that_mode_mostly_changes": ["O6–O7", "Si5–O7"], "free_energy_at_25_C_kJ_per_mol": {"ωB97M-V": 55.9, "PBE0-D3(BJ)": 47.2, "r²SCAN-D4": 15.0, "LC-ωPBE-D3(BJ)": 77.9, "ωB97M-V in C-PCM": 53.3}, "energy_without_thermal_terms_by_ωB97M-V_kJ_per_mol": -15.1, "centre": "Si2", "centre's_charge": 1.6, "centre's_neighbours": [{"atoms": "Si2–Si5", "group": "SiH₃, which leaves", "length_ang": 2.459, "bond_order": 0.66, "charge": 0.29}, {"atoms": "Si2–O1", "group": "OH", "length_ang": 1.694, "bond_order": 0.67, "charge": -0.89, "hydrogen_bonds_accepted": 1, "angle_from_the_leaving_atom": 133}, {"atoms": "Si2–O3", "group": "OH", "length_ang": 1.683, "bond_order": 0.67, "charge": -0.91, "hydrogen_bonds_accepted": 1, "angle_from_the_leaving_atom": 115}, {"atoms": "Si2–O4", "group": "OH", "length_ang": 1.724, "bond_order": 0.59, "charge": -0.89, "hydrogen_bonds_accepted": 1, "angle_from_the_leaving_atom": 92}, {"atoms": "Si2–O7", "group": "O(O)", "length_ang": 1.741, "bond_order": 0.61, "charge": -0.59, "hydrogen_bonds_accepted": 0, "angle_from_the_leaving_atom": 69}], "other_changing_bonds": [{"atoms": "Si5–O7", "length_ang": 2.45, "bond_order": 0.19}, {"atoms": "O6–O7", "length_ang": 1.638, "bond_order": 0.78}]}, {"point": "the products' complex", "molecules": "Si₂H₅O₄⁻ + NH₄⁺ + 4 H₂O", "free_energy_at_25_C_kJ_per_mol": {"ωB97M-V": -526.6, "PBE0-D3(BJ)": -507.0, "r²SCAN-D4": -523.9, "LC-ωPBE-D3(BJ)": -514.6, "ωB97M-V in C-PCM": -524.7}, "energy_without_thermal_terms_by_ωB97M-V_kJ_per_mol": -602.3, "centre": "Si2", "centre's_charge": 1.87, "centre's_neighbours": [{"atoms": "Si2–Si5", "group": "SiH₃(O), which leaves", "length_ang": 3.101, "bond_order": 0, "charge": 1.03}, {"atoms": "Si2–O1", "group": "OH", "length_ang": 1.657, "bond_order": 0.71, "charge": -0.92, "hydrogen_bonds_accepted": 0}, {"atoms": "Si2–O3", "group": "OH", "length_ang": 1.646, "bond_order": 0.74, "charge": -0.94, "hydrogen_bonds_accepted": 0}, {"atoms": "Si2–O4", "group": "O", "length_ang": 1.584, "bond_order": 0.97, "charge": -1.09, "hydrogen_bonds_accepted": 2}, {"atoms": "Si2–O6", "group": "O(Si)", "length_ang": 1.674, "bond_order": 0.62, "charge": -1.02, "hydrogen_bonds_accepted": 1}]}], "barrier": {"at_25_C_kJ_per_mol": {"ωB97M-V": 55.9, "PBE0-D3(BJ)": 49.5, "r²SCAN-D4": 41.0, "LC-ωPBE-D3(BJ)": 77.9, "ωB97M-V in C-PCM": 55.0}, "range_over_the_methods_kJ_per_mol": 36.9, "that_range_as_percent_of_ωB97M-V's_barrier": 66, "by_ωB97M-V_it_runs": "from the separate reactants to saddle 2", "its_parts_by_ωB97M-V_kJ_per_mol": {"energy_in_a_vacuum": -11.0, "the_continuum": -4.1, "zero_point_energy": 13.9, "thermal_enthalpy": -2.9, "minus_T_times_entropy": 60.0}, "the_same_rise_by_the_structures'_B3LYP-D4_kJ_per_mol": 45.9}, "rates": [{"celsius": 25, "barrier_by_ωB97M-V_kJ_per_mol": 55.9, "log10_of_the_rate_per_second_with_1_mol_per_L_of_etchant_with_its_parts_together": {"ωB97M-V": 3.0, "PBE0-D3(BJ)": 4.1, "r²SCAN-D4": 5.6, "LC-ωPBE-D3(BJ)": -0.9, "ωB97M-V in C-PCM": 3.2}}, {"celsius": 80, "barrier_by_ωB97M-V_kJ_per_mol": 67.1, "log10_of_the_rate_per_second_with_1_mol_per_L_of_etchant_with_its_parts_together": {"ωB97M-V": 2.9, "PBE0-D3(BJ)": 3.9, "r²SCAN-D4": 5.1, "LC-ωPBE-D3(BJ)": -0.3, "ωB97M-V in C-PCM": 3.1}}], "net_reaction": {"about": "That bond's reaction with the neutral reagent, between separate molecules in the continuum with no explicit water, each at 1 mol/L but for water, which is pure. The path's own products may differ from these, as by taking up water. Against eight measured equilibria, ωB97M-V's net reactions are 28 kJ/mol (109%) too favourable for the four in which HF replaces a borate's OH, and 6 (47%) off on average for the rest.", "smiles": "OO + O[Si](O)(O)[SiH3] >> O + O[Si](O)(O)O[SiH3]", "free_energy_at_25_C_kJ_per_mol": {"ωB97M-V": -546.9, "PBE0-D3(BJ)": -521.1, "r²SCAN-D4": -536.5, "LC-ωPBE-D3(BJ)": -535.5, "CCSD(T)": -557.8, "ωB97M-V in C-PCM": -549.1}, "energy_without_thermal_terms_by_ωB97M-V_kJ_per_mol": -563.2}, "starts_in_the_search": 8540, "series": ["Si–SiH₃, with OH or SiH₃ on the centre, in which what changes is the number of SiH₃ groups on the centre", "Si–SiH₃, with H or OH on the centre, in which what changes is the number of OH groups on the centre", "Si–SiH₃, with OH or F on the centre, in which what changes is the number of F groups on the centre", "M(OH)₃–M′H₃, in which what changes is the elements M and M′", "Si(OH)₃ bound to a larger piece of Si or SiGe, in which what changes is the group that leaves", "Si(OH)₃ bound to a substituted Si, in which what changes is the group that leaves", "Si(OH)₃ bound to a dopant, in which what changes is the group that leaves", "Si(OH)₃–SiH₃ with each etchant"], "structures_ang": {"the separate cluster": ["O -1.732 -1.015 0.006", "Si -0.203 -0.495 -0.323", "O 0.936 -1.598 0.124", "O -0.298 -0.325 -1.960", "Si 0.374 1.481 0.791", "H -1.951 -1.254 0.920", "H 0.886 -2.505 -0.220", "H 0.492 -0.037 -2.441", "H 0.319 1.281 2.263", "H -0.574 2.564 0.421", "H 1.750 1.904 0.418"], "the reactants' complex": ["O -0.507 -0.169 -1.780", "Si -1.402 0.557 -0.550", "O -0.938 2.145 -0.565", "O -1.144 -0.217 0.829", "Si -3.665 0.555 -1.179", "O -0.303 -2.593 0.584", "O -0.487 -2.830 -0.827", "N 2.280 -1.334 0.762", "O 1.618 2.431 0.438", "O 0.872 0.609 2.297", "O 2.226 0.444 -1.450", "H -0.463 -1.143 -1.675", "H -0.028 2.353 -0.243", "H -0.685 -1.625 0.707", "H -4.154 -0.843 -1.350", "H -3.905 1.264 -2.468", "H -4.532 1.200 -0.152", "H 3.146 -1.840 0.971", "H -1.356 -3.269 -0.867", "H 2.030 -0.689 1.534", "H 2.380 -0.765 -0.111", "H 1.485 -1.994 0.651", "H 1.446 1.886 1.248", "H 1.991 3.272 0.742", "H 0.039 0.314 1.804", "H 0.606 0.790 3.210", "H 2.159 1.236 -0.873", "H 1.292 0.253 -1.689"], "saddle 1": ["O 0.112 1.607 -0.932", "Si -0.679 1.122 0.456", "O -0.485 2.518 1.382", "O 0.129 0.151 1.553", "Si -2.970 0.731 0.256", "O -0.717 -0.901 -0.689", "O -0.819 -0.654 -2.120", "N 1.923 -1.563 -0.883", "O -2.008 -3.150 -0.065", "O 2.769 0.821 2.088", "O 2.912 1.113 -0.681", "H -0.060 0.996 -1.679", "H -0.755 3.344 0.957", "H 0.089 -0.803 1.398", "H -3.341 0.381 -1.144", "H -3.814 1.898 0.646", "H -3.370 -0.408 1.126", "H 2.414 -0.640 -0.870", "H -1.779 -0.585 -2.269", "H 2.102 -2.044 -1.770", "H 2.268 -2.144 -0.113", "H 0.880 -1.384 -0.764", "H -1.545 -2.299 -0.308", "H -2.843 -2.866 0.335", "H 1.813 0.597 2.001", "H 2.790 1.630 2.622", "H 2.988 1.099 0.301", "H 1.997 1.433 -0.836"], "intermediate 1": ["O 1.960 -2.909 0.149", "Si 1.048 -1.609 -0.566", "O 0.742 -2.496 -1.968", "O -0.259 -1.662 0.547", "Si 2.836 -0.126 -0.075", "O 0.352 -0.087 -1.345", "O -0.786 -0.260 -2.259", "N -0.269 2.460 -0.588", "O -0.402 0.344 2.464", "O -2.333 1.771 1.218", "O -2.638 -0.570 -0.304", "H 1.673 -3.796 -0.118", "H 0.047 1.484 -0.845", "H -0.233 -2.448 1.114", "H 3.562 -0.505 1.173", "H 2.472 1.312 0.083", "H 3.850 -0.173 -1.171", "H 0.130 -2.021 -2.557", "H -1.558 -0.314 -1.631", "H -1.090 2.388 0.050", "H -0.527 2.979 -1.433", "H 0.492 2.956 -0.111", "H -0.303 -0.356 1.776", "H 0.443 0.820 2.463", "H -1.682 1.320 1.816", "H -2.932 2.277 1.788", "H -2.700 0.271 0.199", "H -1.895 -1.050 0.130"], "saddle 2": ["O -0.937 -1.262 -0.259", "Si -0.803 0.408 -0.008", "O 0.617 0.780 0.815", "O -0.192 0.619 -1.607", "Si -2.382 2.276 -0.256", "O -1.815 -0.776 2.397", "O -1.947 0.438 1.305", "N 2.814 -0.622 -0.116", "O 0.280 0.503 3.555", "O 0.732 -1.063 -3.546", "O 1.224 -2.630 -1.286", "H -1.363 -1.690 0.502", "H 2.351 -1.451 -0.565", "H 0.010 1.534 -1.847", "H -3.670 1.810 -0.847", "H -2.724 3.117 0.924", "H -1.802 3.224 -1.262", "H -2.723 -0.749 2.743", "H 3.345 -0.098 -0.820", "H 3.452 -0.930 0.624", "H 2.055 -0.014 0.287", "H 0.551 0.774 1.800", "H -0.557 0.024 3.335", "H -0.004 1.315 4.002", "H 1.498 -0.628 -3.948", "H 0.395 -0.419 -2.872", "H 0.421 -2.243 -0.861", "H 1.179 -2.246 -2.191"], "the products' complex": ["O -0.215 -3.249 1.173", "Si -0.019 -1.628 0.890", "O 1.044 -1.194 2.069", "O -1.359 -0.786 0.834", "Si 1.321 -2.487 -1.771", "O 0.799 -1.490 -0.564", "O -1.015 2.391 -1.273", "N -1.195 1.781 1.554", "O -2.248 0.001 -1.509", "O 1.495 1.281 -0.833", "O 1.691 1.478 1.862", "H -1.047 -3.647 0.881", "H 1.339 -0.252 2.072", "H -1.228 3.022 -1.975", "H 2.366 -3.414 -1.272", "H 0.191 -3.279 -2.316", "H 1.888 -1.630 -2.838", "H -1.906 2.114 2.211", "H -1.516 1.557 -1.484", "H -0.251 1.917 1.947", "H -1.319 0.736 1.331", "H -1.258 2.301 0.662", "H -1.904 -0.360 -0.631", "H -1.851 -0.563 -2.189", "H 0.647 1.735 -1.050", "H 1.272 0.328 -0.845", "H 2.531 1.828 2.194", "H 1.745 1.510 0.869"]}, "run_times": ["search by a learned potential (OrbMol-v2) plus a model of solvation (28 atoms): 654 s on 32 vCPUs (AMD EPYC).", "convergence of saddles, with the descents to their ends, by B3LYP-D4 in C-PCM water, in PySCF, 2 runs (28 atoms): 602 to 797 s each on 8 vCPUs (AMD EPYC).", "relaxation of the lowest candidates by B3LYP-D4 in C-PCM water, in PySCF, 3 runs (28 atoms): 360 to 542 s each on 8 vCPUs (AMD EPYC).", "vibrations by B3LYP-D4 in C-PCM water, in PySCF, 6 runs (17 to 28 atoms): 131 to 1,102 s each on 16 vCPUs (AMD EPYC, Intel Xeon).", "search by a learned potential (OrbMol-v2) plus a model of solvation, 3 runs (11 to 17 atoms): 36 to 508 s each on 16 vCPUs (AMD EPYC).", "relaxation of the lowest candidates by B3LYP-D4 in C-PCM water, in PySCF, 5 runs (3 to 17 atoms): 17 to 195 s each on 4 vCPUs (AMD EPYC).", "vibrations by B3LYP-D4 in C-PCM water, in PySCF, 4 runs (3 to 12 atoms): 7 to 177 s each on 4 vCPUs (AMD EPYC).", "search by a learned potential (OrbMol-v2) plus a model of solvation, 2 runs (3 to 4 atoms): 10 to 60 s each on 4 vCPUs (AMD EPYC).", "def2-TZVPD single points in PySCF, in four functionals in SMD water, and in ωB97M-V also in C-PCM and a vacuum, 10 runs (3 to 28 atoms): 18 to 1,170 s each on 4 vCPUs (AMD EPYC, Intel Xeon)."]}